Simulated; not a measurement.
{"series": "Crystals in Pnma with 4 Pd, 4 Sn and 4 X in the primitive cell: Hall coefficients", "what_changes": "the element X, and at times its site or the structure's type", "about": "These values are gathered from the members' own records, and the series may have further members that aren't given here. A pair of members is compared in the methods that have both. The methods disagree on it if two put it in opposite orders, each by more than any stated margin, and it's otherwise too close to tell if one is within that margin. Signs are counted likewise. A percentage is null where the mean size is within the margin. Agreement between methods doesn't show that they're right.", "quantities": [{"quantity": "the mean weak-field Hall coefficient at 295 K, for equal mean free paths, in 1e-10 m³/C", "methods_and_checks": ["Plane-wave PAW DFT, on perfect crystals at zero pressure, some of which may really be disordered, or stable only at another pressure or temperature. The main method is r²SCAN. Every method takes the main one's 0 K lattice. The transport is semiclassical, and the scattering isn't calculated: all states are assumed to have equal paths. The mean is a third of the Hall tensor's trace, and is negative for electrons. Our Hall coefficients missed their lab check, which was fixed beforehand for equal paths. In 15 nonmagnetic compounds at room temperature, two of them silicides and none an aluminide, the main method's differed from the measured ones by a median 59%, with one sign wrong, and 5 of 14 elements' signs were wrong too. For equal times the compounds' differed by 57%, with no sign wrong. With the phonons' own scattering they differed by 39%, with no sign wrong, in the 14 that gave a value. Most of the measurements are of films or were read off figures, and three doubtful ones were left out. Other studies of three of our worst misses, which we looked for only afterwards, differ from those used by up to tenfold and lie nearer to ours, so these figures may overstate our errors up to twofold."], "members": [{"member": "CaPdSn (Pnma)", "note": "In HSE06 the program warned of a possible lower state, with a gap or unpaired spins, though true metals can get that warning too. None was searched for.", "r²SCAN": -2.28, "PBEsol": -2.06, "LAK": -2.05, "HSE06": -2.28, "r²SCAN with spin–orbit coupling": -2.57}, {"member": "YPdSn (Pnma)", "note": "In HSE06 the program warned of a possible lower state, with a gap or unpaired spins, though true metals can get that warning too. None was searched for. For a field along at least one axis, the Hall coefficient's sign depends on the scattering.", "r²SCAN": 2.74, "PBEsol": 2.92, "LAK": 2.78, "HSE06": 2.87, "r²SCAN with spin–orbit coupling": 2.7}, {"member": "LaPdSn (Pnma)", "note": "In HSE06 the program warned of a possible lower state, with a gap or unpaired spins, though true metals can get that warning too. None was searched for.", "r²SCAN": 1.67, "PBEsol": 1.44, "LAK": 1.84, "HSE06": 2.63, "r²SCAN with spin–orbit coupling": 1.36}], "agreement": {"margin": 0.05, "all methods": {"on_each_member's_sign": {"agree": 3, "disagree": 0}, "on_each_pair's_order": {"agree": 3, "disagree": 0}}, "PBEsol against r²SCAN": {"on_each_member's_sign": {"agree": 3, "disagree": 0}, "on_each_pair's_order": {"agree": 3, "disagree": 0}, "mean_difference": 0.0567, "mean_absolute_difference_as_percent_of_the_mean_size": 9.4, "mean_absolute_difference_in_changes_between_members_as_percent_of_their_mean_size": 9.0}, "LAK against r²SCAN": {"on_each_member's_sign": {"agree": 3, "disagree": 0}, "on_each_pair's_order": {"agree": 3, "disagree": 0}, "mean_difference": 0.147, "mean_absolute_difference_as_percent_of_the_mean_size": 6.6, "mean_absolute_difference_in_changes_between_members_as_percent_of_their_mean_size": 3.8}, "HSE06 against r²SCAN": {"on_each_member's_sign": {"agree": 3, "disagree": 0}, "on_each_pair's_order": {"agree": 3, "disagree": 0}, "mean_difference": 0.363, "mean_absolute_difference_as_percent_of_the_mean_size": 16.3, "mean_absolute_difference_in_changes_between_members_as_percent_of_their_mean_size": 19.1}, "r²SCAN with spin–orbit coupling against r²SCAN": {"on_each_member's_sign": {"agree": 3, "disagree": 0}, "on_each_pair's_order": {"agree": 3, "disagree": 0}, "mean_difference": -0.213, "mean_absolute_difference_as_percent_of_the_mean_size": 9.6, "mean_absolute_difference_in_changes_between_members_as_percent_of_their_mean_size": 5.4}}}, {"quantity": "the mean weak-field Hall coefficient at 295 K, for equal relaxation times, in 1e-10 m³/C", "methods_and_checks": ["Plane-wave PAW DFT, on perfect crystals at zero pressure, some of which may really be disordered, or stable only at another pressure or temperature. The main method is r²SCAN. Every method takes the main one's 0 K lattice. The transport is semiclassical, and the scattering isn't calculated: all states are assumed to have equal times. The mean is a third of the Hall tensor's trace, and is negative for electrons. Our Hall coefficients missed their lab check, which was fixed beforehand for equal paths. In 15 nonmagnetic compounds at room temperature, two of them silicides and none an aluminide, the main method's differed from the measured ones by a median 59%, with one sign wrong, and 5 of 14 elements' signs were wrong too. For equal times the compounds' differed by 57%, with no sign wrong. With the phonons' own scattering they differed by 39%, with no sign wrong, in the 14 that gave a value. Most of the measurements are of films or were read off figures, and three doubtful ones were left out. Other studies of three of our worst misses, which we looked for only afterwards, differ from those used by up to tenfold and lie nearer to ours, so these figures may overstate our errors up to twofold."], "members": [{"member": "CaPdSn (Pnma)", "note": "In HSE06 the program warned of a possible lower state, with a gap or unpaired spins, though true metals can get that warning too. None was searched for.", "r²SCAN": -0.459, "PBEsol": -0.864, "LAK": -0.313, "HSE06": -0.712, "r²SCAN with spin–orbit coupling": -0.468}, {"member": "YPdSn (Pnma)", "note": "In HSE06 the program warned of a possible lower state, with a gap or unpaired spins, though true metals can get that warning too. None was searched for. For a field along at least one axis, the Hall coefficient's sign depends on the scattering.", "r²SCAN": 4.2, "PBEsol": 4.04, "LAK": 4.16, "HSE06": 4.21, "r²SCAN with spin–orbit coupling": 4.26}, {"member": "LaPdSn (Pnma)", "note": "In HSE06 the program warned of a possible lower state, with a gap or unpaired spins, though true metals can get that warning too. None was searched for.", "r²SCAN": 3.52, "PBEsol": 3.03, "LAK": 3.43, "HSE06": 4.18, "r²SCAN with spin–orbit coupling": 3.58}], "agreement": {"margin": 0.05, "all methods": {"on_each_member's_sign": {"agree": 3, "disagree": 0}, "on_each_pair's_order": {"agree": 2, "disagree": 0, "too_close_to_tell": 1}}, "PBEsol against r²SCAN": {"on_each_member's_sign": {"agree": 3, "disagree": 0}, "on_each_pair's_order": {"agree": 3, "disagree": 0}, "mean_difference": -0.352, "mean_absolute_difference_as_percent_of_the_mean_size": 12.9, "mean_absolute_difference_in_changes_between_members_as_percent_of_their_mean_size": 7.1}, "LAK against r²SCAN": {"on_each_member's_sign": {"agree": 3, "disagree": 0}, "on_each_pair's_order": {"agree": 3, "disagree": 0}, "mean_difference": 0.00533, "mean_absolute_difference_as_percent_of_the_mean_size": 3.4, "mean_absolute_difference_in_changes_between_members_as_percent_of_their_mean_size": 5.1}, "HSE06 against r²SCAN": {"on_each_member's_sign": {"agree": 3, "disagree": 0}, "on_each_pair's_order": {"agree": 2, "disagree": 0, "too_close_to_tell": 1}, "mean_difference": 0.139, "mean_absolute_difference_as_percent_of_the_mean_size": 11.3, "mean_absolute_difference_in_changes_between_members_as_percent_of_their_mean_size": 19.6}, "r²SCAN with spin–orbit coupling against r²SCAN": {"on_each_member's_sign": {"agree": 3, "disagree": 0}, "on_each_pair's_order": {"agree": 3, "disagree": 0}, "mean_difference": 0.037, "mean_absolute_difference_as_percent_of_the_mean_size": 1.6, "mean_absolute_difference_in_changes_between_members_as_percent_of_their_mean_size": 1.5}}}, {"quantity": "the transverse magnetoresistance at 295 K, in 10 T and for a path of 10 nm, in %", "methods_and_checks": ["Plane-wave PAW DFT, on perfect crystals at zero pressure, some of which may really be disordered, or stable only at another pressure or temperature. The main method is r²SCAN. Every method takes the main one's 0 K lattice. The transport is semiclassical, and the scattering isn't calculated: all states are assumed to have equal paths. It's a mean over three axes at right angles, and has no lab check."], "members": [{"member": "CaPdSn (Pnma)", "note": "In HSE06 the program warned of a possible lower state, with a gap or unpaired spins, though true metals can get that warning too. None was searched for.", "r²SCAN": 1.7, "PBEsol": 2.0, "LAK": 1.6, "HSE06": 1.6, "r²SCAN with spin–orbit coupling": 1.9}, {"member": "YPdSn (Pnma)", "note": "In HSE06 the program warned of a possible lower state, with a gap or unpaired spins, though true metals can get that warning too. None was searched for.", "r²SCAN": 2.4, "PBEsol": 2.4, "LAK": 2.4, "HSE06": 2.4, "r²SCAN with spin–orbit coupling": 3.1}, {"member": "LaPdSn (Pnma)", "note": "In HSE06 the program warned of a possible lower state, with a gap or unpaired spins, though true metals can get that warning too. None was searched for.", "r²SCAN": 2.9, "PBEsol": 3.2, "LAK": 3.0, "HSE06": 2.8, "r²SCAN with spin–orbit coupling": 3.8}], "agreement": {"margin": 0.01, "all methods": {"on_each_member's_sign": {"agree": 3, "disagree": 0}, "on_each_pair's_order": {"agree": 3, "disagree": 0}}, "PBEsol against r²SCAN": {"on_each_member's_sign": {"agree": 3, "disagree": 0}, "on_each_pair's_order": {"agree": 3, "disagree": 0}, "mean_difference": 0.2, "mean_absolute_difference_as_percent_of_the_mean_size": 8.6, "mean_absolute_difference_in_changes_between_members_as_percent_of_their_mean_size": 25.0}, "LAK against r²SCAN": {"on_each_member's_sign": {"agree": 3, "disagree": 0}, "on_each_pair's_order": {"agree": 3, "disagree": 0}, "mean_difference": 0.0, "mean_absolute_difference_as_percent_of_the_mean_size": 2.9, "mean_absolute_difference_in_changes_between_members_as_percent_of_their_mean_size": 16.7}, "HSE06 against r²SCAN": {"on_each_member's_sign": {"agree": 3, "disagree": 0}, "on_each_pair's_order": {"agree": 3, "disagree": 0}, "mean_difference": -0.0667, "mean_absolute_difference_as_percent_of_the_mean_size": 2.9, "mean_absolute_difference_in_changes_between_members_as_percent_of_their_mean_size": 8.3}, "r²SCAN with spin–orbit coupling against r²SCAN": {"on_each_member's_sign": {"agree": 3, "disagree": 0}, "on_each_pair's_order": {"agree": 3, "disagree": 0}, "mean_difference": 0.6, "mean_absolute_difference_as_percent_of_the_mean_size": 25.7, "mean_absolute_difference_in_changes_between_members_as_percent_of_their_mean_size": 58.3}}}]}